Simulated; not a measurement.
{"formula": "Mg3MnAu12", "space_group": "P4/mmm", "property": "electric field gradients and quadrupole couplings", "method": {"name": "r²SCAN", "program": "dft", "known_error": "In our tests on 74 crystals, none a known magnet or with a U, 83 quadrupole couplings lay typically 10% from the measured ones, but small ones can be far off, and in four salts with nearly degenerate d orbitals Fe's Mössbauer splittings were mostly 1.6 to 3 times too large."}, "notes": ["The gradients are for atoms at rest. Vzz is the tensor's principal value of largest size. A coupling is the size of eQVzz/h, for the isotope's tabulated quadrupole moment Q (Stone, IAEA, INDC(NDS)-0833, 2021). A site's number counts its element's sites in the structure's order. The gradients are calculated with harder PAW data than usual, which can change the gradients at elements other than Au by about a tenth.", "Spin–orbit coupling is left out, which can move the gradients at and beside Au. In our tests it moved some heavy elements' by next to nothing, and Bi's in Bi₂Se₃ by over half.", "The gradients are those of the magnetic state, whose order, uneven filling of the orbitals or slight distortion can give a site a gradient or an asymmetry that the structure's symmetry forbids. Where it makes a site's atoms differ, the largest is given. An NQR line leaves out the hyperfine field of that order, which would split it.", "The remaining notes are on the crystal's structure and ground state.", "r²SCAN can give a metal moments that are too large, or that the real one lacks, and can choose the wrong order."], "caution": "Some of these results are doubtful; see the notes after them.", "structure": {"cell": {"a": 4.101, "c": 16.401}, "sites": [["Mg", "1a", 0, 0, 0], ["Mg", "2g", 0, 0, 0.2507], ["Mn", "1b", 0, 0, 0.5], ["Au", "1c", 0.5, 0.5, 0], ["Au", "1d", 0.5, 0.5, 0.5], ["Au", "2h", 0.5, 0.5, 0.251], ["Au", "4i", 0, 0.5, 0.1254], ["Au", "4i", 0, 0.5, 0.3762]], "relaxed_in": "r²SCAN", "starting_structure": "a calculated one from the Alexandria database"}, "values": {"sites": {"Mg1": {"Vzz_1e21_V_per_m2": null}, "Mg2": {"Vzz_1e21_V_per_m2": 0.02}, "Mn": {"Vzz_1e21_V_per_m2": null}}}, "ground_state": {"method": "r²SCAN", "program": "dft", "energy_above_hull_meV_per_atom": 27, "magnetic_order": "antiferromagnetic"}, "notes_on_the_results": {"notes": ["In 10²¹ V/m², Vzz comes out as −0.03 (asymmetry 0.67) at Mg1 and −0.13 (asymmetry 0.77) at Mn. That isn't given as a value, since it changes much with the k-points.", "At Au1, a coarser mesh of k-points changes the gradient by 7%.", "At Au2, a coarser mesh of k-points changes the gradient by 19%.", "At Au3, a coarser mesh of k-points changes the gradient by 7%.", "At Au4, a coarser mesh of k-points changes the gradient by 9%.", "At Au5, a coarser mesh of k-points changes the gradient by 10%.", "By Löwdin's projections, Au1's d orbitals hold 9.79 electrons, and dxy + dx²−y² − (dxz + dyz)/2 − dz² is +0.02, with z along the axis of Vzz; Au3's d orbitals hold 9.79 electrons, and dxy + dx²−y² − (dxz + dyz)/2 − dz² is +0.02, with z along the axis of Vzz; Au4's d orbitals hold 9.79 electrons, and dxy + dx²−y² − (dxz + dyz)/2 − dz² is +0.02, with z along the axis of Vzz. These counts move charge from anions to cations, so they compare only between sites with like neighbours, and to about 0.03 electron. A positive imbalance makes Vzz more positive, but uneven p orbitals, which aren't counted, often outweigh it.", "At Mg2, a coarser mesh of k-points may change the gradient by up to a quarter, or by 0.04 × 10²¹ V/m² where it is small.", "At Mg2 the asymmetry comes out as 0.73, and 25Mg's coupling and highest NQR line as 0.1 and 0.028 MHz. Only Vzz is given as a value, and it shows only that the gradient is near zero, since in a metal so small a one may be mostly the k-mesh's noise."]}, "run_times": {"this_property": ["r²SCAN single point with electric field gradients, 2 runs (32 atoms, spin-polarised, 800 eV cutoff): 2.4 min (96 k-points) and 4.2 min (210 k-points) on 16 vCPUs (Intel Xeon).", "r²SCAN single point (32 atoms, 384 k-points, spin-polarised): 9.0 min on 16 vCPUs (Intel Xeon).", "Together these used 4.2 vCPU-hours."]}}